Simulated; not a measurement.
{"formula": "BiSe2", "space_group": "C2/m", "property": "Bader charges", "method": {"name": "r²SCAN+rVV10, with Bader's analysis of the density", "program": "our DFT code", "known_error": "In our tests on over 100 crystals, our DFT code's and VASP's mean charges of an element differed by 0.01 e in the median, and by about 0.3 e at most, in perchlorates, where our DFT code's match a calculation with all the electrons."}, "notes": ["Sites are numbered by element in the order of the structure's list, and are given only where an element's atoms differ by 0.05 e or more.", "A Bader charge is not an oxidation state: in a salt it's usually smaller, and in an alloy it also counts how the atoms share the space.", "Our own script averages the atoms' charges, and gives any maximum of the density on a bond between two like atoms of a non-metal or metalloid to those atoms.", "The values leave out spin–orbit coupling.", "The remaining notes are on the crystal's structure and ground state.", "A crystal with this formula and space group has been made, but this one began from another, predicted structure, and needn't have the same arrangement of atoms.", "The ground state's two gaps alone don't show whether spin–orbit coupling has inverted the bands.", "Without spin–orbit coupling, the gap in r²SCAN+rVV10 of a compound of Pb, Bi or Po can be far wider than the real one, as it is in PbTe and Bi₂Te₃.", "With spin–orbit coupling a gap in r²SCAN+rVV10 is usually too narrow, unless the bands are inverted, so it needn't be nearer the real one than the gap without."], "caution": "The crystal's structure or ground state is in some doubt; see the notes after the results.", "structure": {"cell": {"a": 9.819, "b": 4.335, "c": 8.095, "beta": 94.78}, "sites": [["Bi", "4i", 0.1917, 0, 0.2197], ["Se", "4i", 0.1305, 0, 0.8544], ["Se", "4i", 0.3869, 0, 0.5338]], "relaxed_in": "r²SCAN+rVV10", "starting_structure": "a calculated one from the Alexandria database"}, "values": {"mean_charges_e": {"Bi": 1.17, "Se": -0.59}, "charges_of_unlike_sites_e": {"Se1": -0.77, "Se2": -0.4}, "mean_basin_volumes_Å3": {"Bi": 24.5, "Se": 30.7}}, "ground_state": {"method": "r²SCAN+rVV10", "program": "our DFT code", "energy_above_hull_meV_per_atom": 76, "magnetic_order": "none"}, "notes_on_the_results": {"notes": ["The remaining notes are on the crystal's structure and ground state.", "Another structure of this formula, one from the Materials Project in space group C2/m too but with its atoms arranged differently, lies 61 meV per atom below the crystal."]}, "run_times": {"this_property": ["Our DFT code, r²SCAN+rVV10 single point with Bader charges (6 atoms, 240 k-points): 22 s on 4 vCPUs (AMD EPYC)."]}}